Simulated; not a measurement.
{"formula": "Co2VSi", "space_group": "Fm-3m", "property": "relaxed structure and formation energy", "method": {"name": "r²SCAN", "program": "dft", "known_error": "On magnetic metals in our tests, it missed measured formation enthalpies by 0.08 eV per atom and volumes by 2% on average."}, "notes": ["A learned potential took the relaxation's first steps, and DFT finished it. No distortion of lower symmetry was looked for, except any that an order of spins or orbitals brings, so the crystal may be unstable against one.", "The hull is built from a list of measured and predicted phases of these elements, in the same method. Most of those were relaxed by a learned potential and then loosely by DFT, which in a few left the potential's cell as it was.", "In our tests the cohesive energies of 22 transition metals missed by 0.4 eV per atom on average, and a compound carries its elements' errors in proportion.", "The states at the Fermi level are averaged over about 0.1 eV.", "Our list of phases has no other structure of this formula, so none was compared.", "r²SCAN puts the magnetic metals Cr, Fe and Co too low in energy beside many of their compounds, so one that has been made can seem unstable, most of all where that element is among its competing phases. In our tests, the formation energies of CoSb, Co₂P, Zr₂Co, HfCo₂, FeGe, FeSi and Cr₃Si lay about 0.1 to 0.2 eV per atom above measured ones, but those of Pt's alloys with Cr or Fe (CrPt₃, FePt, FePt₃ and Fe₃Pt) lay about as far below.", "r²SCAN can give a metal moments that are too large, or that the real one lacks, and can choose the wrong order."], "structure": {"cell": {"a": 5.63}, "sites": [["Co", "8c", 0.25, 0.25, 0.25], ["V", "4a", 0, 0, 0], ["Si", "4b", 0.5, 0.5, 0.5]], "relaxed_in": "r²SCAN", "before_relaxation": {"source": "a calculated one from the Materials Project", "space_group": "Fm-3m", "cell": {"a": 5.657}, "sites": [["Co", "8c", 0.25, 0.25, 0.25], ["V", "4a", 0, 0, 0], ["Si", "4b", 0.5, 0.5, 0.5]]}}, "values": {"formation_energy_eV_per_atom": -0.465, "energy_above_hull_meV_per_atom": 0, "cohesive_energy_eV_per_atom": 5.16, "band_gap_eV": 0.0, "states_at_fermi_level_per_eV_per_atom": 0.67, "unenhanced_sommerfeld_coefficient_mJ_per_K2_per_mol_of_atoms": 1.57, "density_g_per_cm3": 7.33, "volume_Å3_per_atom": 11.16, "magnetic_order": "ferromagnetic", "kind_of_order_is_decided_in_this_method": true, "net_moment_μB_per_formula_unit": 3.0, "dimensions_of_bonding": 3, "is_polar": false, "nearest_neighbours_Å": {"Co–Si": 2.44, "Co–V": 2.44}, "neighbours": {"Co": "4 V at 2.44 Å, 4 Si at 2.44 Å and 6 Co at 2.82 Å", "V": "8 Co at 2.44 Å and 6 Si at 2.82 Å", "Si": "8 Co at 2.44 Å and 6 V at 2.82 Å"}, "shortest_distances_of_other_pairs_Å": {"V–V": 3.98, "Si–Si": 3.98}, "lowest_mixture_of_other_formulas": [{"formula": "VCoSi", "space_group": "Pnma", "share_of_atoms": 0.75, "formation_energy_eV_per_atom": -0.542, "structure_is_from": "the Materials Project"}, {"formula": "Co", "share_of_atoms": 0.25}]}, "notes_on_the_results": {"notes": ["The formation energy is relative to ferromagnetic fcc Co (lower in r²SCAN than its usual form), bcc V and diamond Si.", "The relaxed crystal is itself among the listed phases, one from the Materials Project, and the Materials Project or the COD lists a sample in its space group."]}, "run_times": {"relaxation_and_ground_state": ["r²SCAN single point, 11 runs: from 2 s (4 atoms, 1,024 k-points, light settings) to 84 s (8 atoms, 512 k-points, spin-polarised, light settings) on 4 vCPUs, summing to 5.0 min.", "r²SCAN single point (16 atoms, 256 k-points, spin-polarised, light settings): 11 s on 16 vCPUs (AMD EPYC).", "r²SCAN relaxation, 2 runs (spin-polarised): 12 s (4 atoms, 1,024 k-points, 4 steps) and 99 s (8 atoms, 400 k-points, 5 steps) on 4 vCPUs.", "r²SCAN relaxation (4 atoms, 17×17×17 k-mesh, spin-polarised, 4 steps): 15 s on 16 vCPUs (AMD EPYC).", "r²SCAN single point with band energies, 3 runs (4 atoms, 17×17×17 k-mesh, spin-polarised): from 10 s (bands at 11 k-points) to 14 s (bands at 177 k-points) on 4 vCPUs (AMD EPYC), summing to 35 s.", "Together these used 37 vCPU-minutes."]}}